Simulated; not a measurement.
{"formula": "CuInHfS3", "space_group": "P2_1/m", "property": "orbital make-up of the electronic states", "method": {"name": "r²SCAN, with Löwdin's projections of the states", "program": "our DFT code", "known_error": "In our tests on 61 crystals, our DFT code and VASP agreed within 0.05 eV on a centre and 1 point on a share nine times in ten, but another choice of orbitals often changes a share by 10 to 60% of itself, and typically moves a centre by 0.1 eV, or by 0.3 for an early metal's d and 0.7 for a metal's p."}, "notes": ["Our DFT code projects the states on free atoms' orbitals, made orthogonal by Löwdin's method, and our own script averages over energy, so counts and shares are approximate.", "A shell's centre is the mean energy of the middle 80% of its filled states, over all its element's atoms, and its marks are the means around their 10% and 90% points. Its count includes its share of the bonds, so a formally empty shell has one too.", "Energies are from the valence-band top, and states are counted down to −12 eV, or −17 for In 5s, In 5p, Hf 5d and S 3p. A shell may have gaps between its marks, so its centre is a mean and needn't be a level. Weight in a distant band can pull a mark far out, and the centre too.", "The shares of the highest filled and the lowest empty state are means over any states that are degenerate with them. Those within 0.3 eV can differ, since a flatter band nearby can outweigh that state.", "The rest of the states lies in shells that aren't named, such as most elements' outer s, or in no orbital, as between the atoms. Most metals' empty p shells aren't projected on, so their neighbours' counts and shares take in part of that weight.", "These states are calculated without spin–orbit coupling, which would split Hf 5d and In 5p.", "The remaining notes are on the crystal's structure and ground state.", "r²SCAN puts Cu's and Ag's filled d levels too high, so such a compound's gap is typically 0.6 to 1.1 eV too narrow, and can close."], "structure": {"cell": {"a": 8.525, "b": 3.699, "c": 8.948, "beta": 110.8}, "sites": [["Cu", "2e", 0.08, 0.25, 0.1018], ["In", "2e", 0.2175, 0.25, 0.7574], ["Hf", "2e", 0.6837, 0.25, 0.6611], ["S", "2e", 0.124, 0.25, 0.3704], ["S", "2e", 0.5316, 0.25, 0.3493], ["S", "2e", 0.784, 0.25, 0.9584]], "relaxed_in": "r²SCAN", "starting_structure": "a calculated one from the Alexandria database"}, "values": {"filled_shells": {"Cu 3d": {"electrons_per_atom": 9.7, "centre_eV": -2.45, "lower_mark_eV": -4.2, "upper_mark_eV": -1.0}, "In 5s": {"electrons_per_atom": 1.9, "centre_eV": -3.25, "lower_mark_eV": -6.1, "upper_mark_eV": -0.9}, "In 5p": {"electrons_per_atom": 0.9, "centre_eV": null, "lower_mark_eV": null, "upper_mark_eV": -1.7}, "Hf 5d": {"electrons_per_atom": 2.7, "centre_eV": null, "lower_mark_eV": null, "upper_mark_eV": -1.4}, "S 3p": {"electrons_per_atom": 4.7, "centre_eV": -3.57, "lower_mark_eV": -5.6, "upper_mark_eV": -1.1}}, "shares_within_0.3_eV_of_the_valence_band_top_percent": {"S 3p": 49, "Cu 3d": 36, "Hf 5d": 7, "In 5s": 5, "In 5p": 1, "the rest": 2}, "shares_within_0.3_eV_of_the_conduction_band_bottom_percent": {"Hf 5d": 71, "S 3p": 13, "In 5p": 4, "Cu 3d": 2, "In 5s": 1, "the rest": 9}, "shares_of_the_highest_filled_state_percent": {"S 3p": 53, "Cu 3d": 40, "Hf 5d": 6, "In 5p": 1, "the rest": 1}, "shares_of_the_lowest_empty_state_percent": {"Hf 5d": 77, "S 3p": 11, "In 5p": 3, "Cu 3d": 1, "the rest": 8}}, "ground_state": {"method": "r²SCAN", "program": "our DFT code", "energy_above_hull_meV_per_atom": 53, "magnetic_order": "none"}, "notes_on_the_results": {"notes": ["Part of In 5p lies far down, among the s bands, which pull its lower mark down to −13.5 eV, and can pull its centre too, which comes out at −5.63 eV, so neither is given as a value.", "Part of Hf 5d lies far down, among the s bands, which pull its lower mark down to −11.9 eV, and can pull its centre too, which comes out at −4.46 eV, so neither is given as a value."]}, "run_times": {"this_property": ["Our DFT code, r²SCAN single point with density of states (12 atoms, 128 k-points, 735-point k-mesh for the density of states): 57 s on 16 vCPUs (Intel Xeon)."]}}